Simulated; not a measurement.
{"formula": "Pb2CdO2Cl2", "space_group": "C2/m", "property": "surface energy and band edges", "of": {"face": "(0 0 1)", "termination": "Cl, with Pb at 0.37 Å beneath it as cut"}, "method": {"name": "r²SCAN+rVV10 on a slab, with HSE06 for the band edges that are marked so", "program": "dft", "known_error": "In our tests on ten faces, ionisation energies were on average 0.4 eV off in HSE06 and 0.8 in r²SCAN, and up to 1.1 and 1.7 too low (MgO), and seven faces' affinities 0.3 and 0.4 eV off on average, and up to 0.9 and 1.2; the surface energy is untested."}, "notes": ["Layers, chains or molecules can stay where the learned potential left them, with forces under the limit, so the outer atoms' moves are unsure.", "The cut breaks no bond between nearest neighbours.", "The slab is bare and stoichiometric. A learned potential (PET-OMat) chose its cut and starting positions, from which r²SCAN+rVV10 relaxed it, with its middle held. A reconstruction may have been missed.", "The remaining notes are on the crystal's structure and ground state.", "The gap in r²SCAN+rVV10 is typically 20 to 30% too narrow, by our tests.", "With spin–orbit coupling a gap in r²SCAN+rVV10 is usually too narrow, so it needn't be nearer the real one than the gap without."], "structure": {"cell": {"a": 12.288, "b": 3.807, "c": 7.677, "beta": 123.52}, "sites": [["Pb", "4i", 0.183, 0, 0.7587], ["Cd", "2a", 0, 0, 0], ["O", "4i", 0.1947, 0, 0.0688], ["Cl", "4i", 0.432, 0, 0.7014]], "relaxed_in": "r²SCAN+rVV10", "starting_structure": "a calculated one from the Materials Project", "slab": {"atoms": 21, "thickness_A": 19.2, "surface_cell": {"a": 3.81, "b": 6.43, "gamma": 107.2}}}, "values": {"surface_energy_J_per_m2": 0.19, "cleavage_energy_meV_per_A2": 23.8, "ionisation_energy_eV": 5.92, "electron_affinity_eV": 3.2, "ionisation_energy_hse06_eV": 6.31, "electron_affinity_hse06_eV": 2.96, "gap_at_face_eV": 2.73, "tensile_surface_stress_averaged_over_directions_N_per_m": 0.1, "outer_atoms_move_out_from_slab_middle_A": {"Cl": -0.04}}, "ground_state": {"method": "r²SCAN+rVV10", "program": "dft", "energy_above_hull_meV_per_atom": 0, "magnetic_order": "none"}, "notes_on_the_results": {"notes": ["The values leave out spin–orbit coupling, which takes the crystal's gap from 2.73 to 2.58 eV, and can move both band edges."]}, "run_times": {"this_property": ["The learned potential PET-OMat, first guess at the structure, which DFT may not use (7 atoms): 9 s on 4 vCPUs (Intel Xeon).", "The learned potential PET-OMat, screening and relaxations of candidate slabs, 3 runs (at most 128 atoms): from 46 s (1 face) to 4.8 min (14 faces) on 16 vCPUs (AMD EPYC), summing to 7.9 min.", "r²SCAN+rVV10 relaxation in a fixed cell, 8 runs (cell with vacuum): from 7 s (14 atoms, 15 k-points, 4 steps) to 91 s (35 atoms, 10 k-points, 7 steps) on 16 vCPUs, summing to 5.5 min.", "r²SCAN+rVV10 single point, 8 runs: from 6 s (14 atoms, 8 k-points, cell with vacuum) to 25 s (35 atoms, 4 k-points, cell with vacuum) on 4 vCPUs (AMD EPYC), summing to 96 s.", "r²SCAN+rVV10 single point, 8 runs (cell with vacuum): from 15 s (21 atoms, 36 k-points) to 45 s (49 atoms, 12 k-points) on 16 vCPUs, summing to 3.5 min.", "r²SCAN+rVV10 single point with band energies, 4 runs (cell with vacuum): from 18 s (21 atoms, 36 k-points, bands at 32 k-points) to 3.7 min (49 atoms, 12 k-points, bands at 24 k-points) on 16 vCPUs, summing to 5.5 min.", "r²SCAN+rVV10 single point with band energies, 2 runs (7 atoms, bands at 1 k-point): 7 s (72 k-points) and 7 s (54 k-points) on 4 vCPUs (AMD EPYC).", "HSE06 single point with band energies (7 atoms, 72 k-points, bands at 2 k-points): 14 s on 16 vCPUs (AMD EPYC).", "HSE06 single point, 4 runs (cell with vacuum): from 30 s (28 atoms, 4 k-points) to 67 s (35 atoms, 4 k-points) on 16 vCPUs, summing to 3.4 min.", "Together these used 7.1 vCPU-hours.", "These runs were for 4 cuts of its faces together."]}}